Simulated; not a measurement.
{"subject": "a clean grain boundary", "material": "HfO2 (monoclinic)", "boundary": "(120) twin boundary", "method": "Plane-wave PAW DFT in our DFT code, at 0 K, without vibrations or spin–orbit coupling. The cell is a periodic bicrystal of 156 atoms, with two equivalent boundaries about 15 Å apart. r²SCAN relaxed its atoms (to 0.01 eV/Å, from a shaken start in place of the program's test for saddles) and its third vector, with the other two held at r²SCAN's bulk lattice. The boundary's energy is the bicrystal's excess over the perfect crystal, on the same k-points in the plane. The work of separation is the energy to part one boundary into two faces in the same repeat, so it has no plastic work and no larger reconstruction. The faces are as the cut leaves them, and may keep part of the boundary. r²SCAN relaxed the faces on a coarser mesh, and their energy is on the bicrystal's. The values in HSE06 and PBEsol are single points on r²SCAN's structures, scaled evenly to each method's own bulk volume. The bicrystal's mesh has 7 k-points (5 in HSE06), a Gaussian smearing of 0.01 eV is extrapolated to none, and the smooth cutoff's middle is 540 eV in r²SCAN, 510 eV in HSE06 and 510 eV in PBEsol. The search for lower electronic states was on for these energies.", "search": "Potentials only proposed the structures. 2,452 trials, many with annealing, varied the grains' slide and the boundary's number of atoms, in repeats of up to 2 coincidence cells, at the crystal's own composition. Most ran on the learned potential NEP89, and the learned potential PET-MAD ranked the best. The first two searches, which were independent, did not end on the same energy. r²SCAN relaxed 5 candidates, and this is the lowest that ended soundly, or the simplest within 0.003 J/m² plus 0.7% of it. The cut is the weakest that the potential found among 77 flat and wavy ones.", "lab_check": "Too few measurements could be compared to pass or fail our energies of oxides' boundaries. The mean error of r²SCAN was 0.83 J/m² for 2 loosely measured polycrystals, MgO and Al₂O₃ (45% of their size). Two or three ordered boundaries stood for each.", "our_tests": "These are of samples from all our crystals. Of 62 boundaries searched again, about three times as long and from other seeds, 4 fell by 3 to 5% in energy and no other by over 1%. In 30, grains 1.7 times as thick changed the energy by 1.3% on average (at most 6.5%), and the excess volume by 0.03 Å (10% of its mean). Relaxing 13 again, with no symmetry and the program's own tolerances and test for saddles, left 12 within 0.5%, while one grain of the other transformed. On six, VASP's r²SCAN was within 3% of our DFT code's in the work of separation, and in the energy within 4%, or 0.003 J/m² for a twin of 0.02.", "doubts": ["Its work of separation is an upper bound, as a larger repeat or a further search may find a weaker cut.", "Some of these results are doubtful; see the notes after them."], "geometry": {"relation": "The upper grain is the lower one turned by 180° about the boundary's normal.", "disorientation_deg": 54, "lower_grain's_directions": {"x": "[001]"}, "r²SCAN_lattice_constants_A": [5.113, 5.182, 5.295], "r²SCAN_beta_deg": 99.5, "space_group": "P2₁/c", "in_series": ["twins by 180° about the boundary's normal"]}, "boundary_energy_J_m2": {"r²SCAN": 1.531, "HSE06": 1.538, "PBEsol": 1.441}, "work_of_separation_J_m2": {"r²SCAN": 1.97, "HSE06": 1.7, "PBEsol": 1.8}, "agreement": "The methods agree on the sign of the boundary's energy, and span 6% of r²SCAN's value. The methods agree on the sign of the work of separation, and span 14% of r²SCAN's value.", "r²SCAN_form": {"about": "A bond joins unlike atoms within 2.81 Å, so any between like atoms go uncounted. An atom is disturbed if its nearest shells, of twelve or more atoms, lie, as a root mean square, over a tenth of the shortest bond from their places in either grain. A hole's radius is the distance from its middle to the nearest nucleus. Counts are for one boundary.", "excess_volume_A3_per_A2": 0.02, "repeat_in_coincidence_cells": 1, "repeat's_area_A2": 60.0, "the_boundary's_plane_is": "a glide plane", "disturbed_atoms_per_nm2": 73.3, "net_bonds_missing_per_nm2": 0.0, "bonds_cut_in_separation_per_nm2": 23.3, "shortest_distances_A": {"bicrystal": {"Hf–Hf": 3.17, "Hf–O": 1.96, "O–O": 2.43}, "bulk": {"Hf–Hf": 3.31, "Hf–O": 2.04, "O–O": 2.53}}, "roomiest_hole's_radius_A": {"bicrystal": 2.23, "bulk": 2.03}}, "r²SCAN_sites": {"about": "The 12 most disturbed of the boundary's unlike sites, and then the bulk's. The bulk's charges and moments are each element's mean.", "columns": ["element", "height_over_the_boundary_A", "in_each_repeat", "bonds", "shortest_bond_A", "mean_bond_A", "voronoi_volume_A3", "bader_charge_e"], "rows": [["Hf", 0.13, 2, 7, 2.0, 2.22, 10.1, 2.74], ["O", 1.03, 2, 4, 2.14, 2.25, 12.8, -1.39], ["O", 1.34, 2, 3, 2.02, 2.06, 13.3, -1.33], ["O", 0.95, 2, 3, 2.0, 2.08, 12.1, -1.3], ["Hf", 0.19, 2, 7, 1.97, 2.15, 9.2, 2.64], ["O", 0.15, 2, 4, 2.11, 2.17, 11.8, -1.39], ["O", 2.83, 2, 3, 2.04, 2.06, 12.1, -1.32], ["O", 0.01, 2, 4, 2.13, 2.23, 13.1, -1.4], ["O", 2.48, 2, 3, 1.98, 2.04, 12.1, -1.31], ["Hf", 2.78, 2, 7, 2.09, 2.15, 9.3, 2.71], ["O", 2.2, 2, 4, 2.16, 2.26, 13.4, -1.4], ["Hf", 1.84, 2, 7, 1.98, 2.17, 9.6, 2.67], ["Hf", "bulk", null, 7, 2.04, 2.15, 9.2, 2.73], ["O", "bulk", null, 4, 2.14, 2.2, 12.2, -1.36], ["O", "bulk", null, 3, 2.04, 2.08, 13.2, -1.36]]}, "band_edges_eV": {"about": "The bicrystal's levels are of its sampled k-points alone, which can miss their extremes by tenths of an eV, and a level within about 0.05 eV of an edge can't be told from it. The grains' edges are the perfect crystal's, aligned by the potentials at the atoms in their middles, and where the grains differ, the edge nearer to midgap is taken, and their offset alone narrows the cell's gap. A level beyond its edge, or a gap wider than the crystal's, comes from that sampling or the thin grains, and means only that no level was found in the gap there.", "r²SCAN": {"gap": 4.52, "the_perfect_crystal's_gap": 4.59, "highest_filled_level_over_the_valence_edge": -0.07, "lowest_empty_level_over_the_conduction_edge": -0.11}, "HSE06": {"gap": 5.62, "the_perfect_crystal's_gap": 5.68, "highest_filled_level_over_the_valence_edge": -0.09, "lowest_empty_level_over_the_conduction_edge": -0.11, "upper_grain's_edges_over_the_lower's": 0.03}, "PBEsol": {"gap": 4.0, "the_perfect_crystal's_gap": 3.97, "highest_filled_level_over_the_valence_edge": -0.08, "lowest_empty_level_over_the_conduction_edge": -0.01}}, "r²SCAN_other_forms": [{"repeat_in_coincidence_cells": 1, "boundary_energy_J_m2": 1.62, "excess_volume_A3_per_A2": 0.06}, {"repeat_in_coincidence_cells": 1, "boundary_energy_J_m2": 1.623, "excess_volume_A3_per_A2": 0.11}], "r²SCAN_structure": {"about": "The relaxed bicrystal, in Cartesian Å. One boundary lies at z = 14.96, and the other at about -1.", "cell": [[5.295, 0.0, 0.0], [-1.683, 11.341, 0.0], [-0.841, 4.48, 29.998]], "atoms": ["O 2.01 7.08 0.16", "O 3.77 0.30 0.28", "Hf 0.46 10.35 0.43", "Hf 4.08 4.26 0.66", "O 2.59 2.71 0.95", "O -0.97 8.76 1.01", "O -0.14 2.72 1.27", "O 0.64 5.09 1.42", "Hf 0.47 7.26 1.59", "O 1.51 9.07 1.63", "Hf 3.90 1.29 2.07", "O 0.42 11.45 2.14", "O 3.20 4.76 2.41", "Hf 1.39 3.45 2.53", "O 3.12 10.98 2.84", "Hf 3.11 8.94 2.93", "O -0.88 7.18 3.26", "O 1.76 7.19 3.27", "O 0.08 2.02 3.60", "O 2.71 2.06 3.63", "Hf -0.44 11.61 3.93", "O -0.43 9.55 4.03", "Hf 3.10 5.75 4.22", "O 1.33 4.56 4.27", "O 2.25 9.17 4.78", "Hf 0.51 7.96 4.88", "O 3.98 4.15 5.13", "Hf 4.01 2.11 5.31", "O 0.89 11.73 5.59", "O 3.52 11.69 5.68", "O -0.78 6.52 5.79", "O 1.88 6.46 5.88", "Hf 0.46 4.78 6.15", "O 0.48 2.74 6.35", "Hf 2.25 10.22 6.54", "O 0.49 9.01 6.63", "O 3.12 2.33 7.13", "Hf 1.36 1.12 7.23", "O 3.13 8.60 7.42", "Hf 3.15 6.56 7.62", "O 1.73 4.88 7.89", "O 4.39 4.82 7.98", "O -1.60 11.00 8.09", "O 1.04 10.95 8.18", "Hf -0.40 9.23 8.45", "O -0.37 7.19 8.63", "Hf 3.10 3.38 8.88", "O 1.36 2.17 8.99", "O 2.28 6.78 9.49", "Hf 0.51 5.59 9.54", "O 4.04 1.79 9.73", "Hf 2.37 11.07 9.83", "O 0.90 9.28 10.14", "O 3.53 9.32 10.16", "O 1.85 4.15 10.49", "O 4.50 4.16 10.51", "Hf 0.50 2.40 10.84", "O -1.19 11.70 10.93", "Hf 2.22 7.89 11.24", "O 0.42 6.58 11.36", "O 1.51 11.23 11.63", "Hf -0.29 10.05 11.69", "O 2.11 2.27 12.14", "Hf 3.15 4.08 12.17", "O 2.97 6.25 12.35", "O 3.75 8.62 12.50", "O 4.59 2.58 12.75", "O 1.03 8.63 12.82", "Hf -0.47 7.08 13.11", "Hf 1.47 12.33 13.33", "O -0.16 11.04 13.49", "O 1.60 4.26 13.61", "O 4.22 4.88 13.93", "O 2.60 10.63 14.01", "Hf 2.36 5.73 14.78", "O 0.85 7.19 14.81", "Hf 0.18 3.40 14.81", "O 3.53 7.49 14.94", "O 0.04 13.17 14.97", "Hf 1.98 9.06 15.09", "O 2.65 12.87 15.11", "Hf -1.13 11.40 15.15", "O 0.80 4.95 15.91", "O 0.74 10.54 15.99", "O 3.41 9.92 16.30", "O 3.33 5.37 16.45", "Hf -0.34 6.65 16.59", "Hf 1.33 12.76 16.80", "O 4.51 2.97 17.10", "O 1.10 8.23 17.16", "O 1.95 2.96 17.44", "O -0.54 11.92 17.54", "Hf -0.34 9.74 17.74", "O 3.92 7.93 17.79", "Hf 3.21 4.38 18.25", "O -0.28 5.55 18.31", "O 2.22 12.25 18.54", "Hf -1.27 13.58 18.67", "O 2.30 6.02 19.01", "Hf 2.31 8.06 19.08", "O 1.01 9.82 19.38", "O 3.65 9.81 19.42", "O 1.75 3.66 19.79", "O 4.41 3.61 19.80", "Hf 0.57 5.38 20.11", "O 0.56 7.45 20.20", "Hf 2.31 11.26 20.34", "O -1.20 12.44 20.38", "O 3.16 7.83 20.95", "Hf -0.40 9.02 21.04", "O 1.46 12.88 21.27", "Hf 3.11 3.57 21.51", "O -0.76 5.27 21.76", "O 0.88 10.48 21.86", "O 1.89 5.34 21.90", "O 3.53 10.55 22.00", "Hf -0.34 12.25 22.25", "O -0.37 14.28 22.50", "Hf 3.17 6.80 22.73", "O -0.39 7.99 22.82", "O 2.29 14.72 23.39", "Hf 0.46 4.56 23.43", "O 2.21 8.37 23.57", "Hf 2.21 10.44 23.65", "O -1.63 12.21 23.97", "O 1.03 12.16 23.98", "O -0.88 6.01 24.34", "O 1.76 6.00 24.39", "Hf 0.46 7.76 24.69", "O 0.47 9.80 24.75", "Hf 2.36 13.58 25.09", "O -1.13 14.91 25.23", "O 3.05 10.27 25.46", "Hf -0.44 11.44 25.51", "O -1.14 7.89 25.98", "Hf 3.11 6.08 26.03", "O 1.62 15.24 26.23", "O 0.82 12.86 26.33", "O 1.67 7.59 26.60", "O -1.73 12.85 26.66", "Hf -0.24 14.40 26.97", "Hf 3.11 9.17 27.17", "O -0.56 10.45 27.31", "O -0.64 5.90 27.46", "O 2.04 5.28 27.77", "O 1.97 10.88 27.85", "Hf 3.91 4.42 28.61", "O -1.57 14.29 28.65", "Hf 0.79 6.76 28.68", "O 1.05 13.99 28.79", "O -0.76 8.33 28.82", "Hf 2.59 12.42 28.95", "O 1.92 8.63 28.96", "Hf 0.41 10.09 28.98", "O 0.17 5.19 29.76", "O -1.45 10.94 29.84"]}, "notes_on_the_results": {"doubts": ["Few or none of the search's random starts led straight to this form, so a lower one may well exist."]}, "run_times": ["search for the boundary's low forms, on the learned potential NEP89 (in LAMMPS) and the learned potential PET-MAD, 5 runs: 1,256 to 1,751 s each on 16 vCPUs (AMD EPYC).", "r²SCAN relaxation of the bulk, in our DFT code (12 atoms): 27 s on 16 vCPUs (AMD EPYC).", "r²SCAN relaxation of one form of the boundary, with single points of it and of the perfect crystal, in our DFT code, 4 runs (156 atoms): 149 to 160 s each on 16 vCPUs (AMD EPYC).", "r²SCAN relaxation of one form of the boundary, with single points of it and of the perfect crystal, in our DFT code (312 atoms): 269 s on 32 vCPUs (AMD EPYC).", "choice of the supercell (312 atoms): 1 s on 16 vCPUs (AMD EPYC).", "r²SCAN relaxation of the boundary's supercell, in our DFT code, 2 runs (312 atoms): 52 to 120 s each on 16 vCPUs (AMD EPYC).", "search for the weakest cut, on the learned potential PET-MAD (156 atoms): 185 s on 16 vCPUs (AMD EPYC).", "r²SCAN relaxation and single point of the cleaved cell, in our DFT code (156 atoms): 307 s on 32 vCPUs (AMD EPYC).", "r²SCAN single points of the bicrystal and the perfect crystal, in our DFT code, 3 runs (156 atoms): 379 to 422 s each on 16 vCPUs (AMD EPYC).", "HSE06 relaxation of the bulk, in our DFT code (12 atoms): 187 s on 16 vCPUs (AMD EPYC).", "HSE06 single points of the bicrystal and the perfect crystal, in our DFT code (156 atoms): 117 s on one H200.", "HSE06 single point of the cleaved cell, in our DFT code (156 atoms): 100 s on one H200.", "PBEsol relaxation of the bulk, in our DFT code (12 atoms): 27 s on 16 vCPUs (AMD EPYC).", "PBEsol single points of the bicrystal and the perfect crystal, in our DFT code (156 atoms): 210 s on 16 vCPUs (AMD EPYC).", "PBEsol single point of the cleaved cell, in our DFT code (156 atoms): 120 s on 32 vCPUs (AMD EPYC)."]}